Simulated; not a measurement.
{"formula": "CsNb2PS10", "space_group": "Pc", "property": "effective masses", "method": {"name": "r²SCAN+rVV10 without spin–orbit coupling or phonons, as the bare bands' conductivity masses, averaged over each edge's carriers at 300 K", "program": "The DFT code and BoltzTraP2 26.3.1"}, "notes": ["A carrier's mass is the harmonic mean over directions.", "The distance to the next band is the least at one k-point, among the states within 0.1 eV of the edge.", "Coordinates of k are in the reciprocal axes of the conventional cell.", "The remaining notes are on the crystal's structure and ground state.", "The gap in r²SCAN+rVV10 is typically 20 to 30% too narrow, by our tests."], "caution": "Some of these results are doubtful; see the notes after them.", "structure": {"cell": {"a": 14.083, "b": 7.499, "c": 13.018, "beta": 97.76}, "sites": [["Cs", "2a", 0, 0.0066, 0], ["Cs", "2a", 0.4982, 0.0241, 0.7543], ["Nb", "2a", 0.2703, 0.4319, 0.1098], ["Nb", "2a", 0.2735, 0.4435, 0.4013], ["Nb", "2a", 0.7738, 0.4403, 0.872], ["Nb", "2a", 0.7777, 0.4352, 0.1635], ["P", "2a", 0.1992, 0.0944, 0.2532], ["P", "2a", 0.7013, 0.0944, 0.0091], ["S", "2a", 0.1023, 0.0953, 0.7551], ["S", "2a", 0.1401, 0.3809, 0.9565], ["S", "2a", 0.1453, 0.3544, 0.2403], ["S", "2a", 0.1484, 0.3678, 0.5172], ["S", "2a", 0.2681, 0.0866, 0.1235], ["S", "2a", 0.2937, 0.1032, 0.388], ["S", "2a", 0.301, 0.3396, 0.7563], ["S", "2a", 0.3946, 0.3498, 1.0006], ["S", "2a", 0.3969, 0.4521, 0.2743], ["S", "2a", 0.4036, 0.3911, 0.5453], ["S", "2a", 0.6038, 0.095, 0.5091], ["S", "2a", 0.6443, 0.3918, 0.7198], ["S", "2a", 0.6493, 0.3559, 0.0016], ["S", "2a", 0.6522, 0.3561, 0.2793], ["S", "2a", 0.7689, 0.0922, 0.8783], ["S", "2a", 0.7966, 0.0971, 0.1434], ["S", "2a", 0.8058, 0.3389, 0.5229], ["S", "2a", 0.9005, 0.4512, 0.036], ["S", "2a", 0.9034, 0.3709, 0.3107], ["S", "2a", 0.9028, 0.3703, 0.7659]], "relaxed_in": "r²SCAN+rVV10", "starting_structure": "a calculated one from the Materials Project"}, "values": {"electron_mass_mₑ": 5.8, "electron_masses_by_direction_mₑ": {"at 3° from the normal to the bc plane": 4.1, "along b": 5.4, "at 3° from c": 11}, "electron_density_of_states_mass_mₑ": 6.1, "effective_density_of_conduction_states_at_300_K_per_cm3": 3.7e+20, "conduction_bottom_at": "near k = (0.07, 0.5, −0.43)", "distance_to_the_next_conduction_band_eV": 0.0, "hole_mass_mₑ": 2.8, "hole_masses_by_direction_mₑ": {"along [101]": 1.4, "at 6° from [10−1]": 3.2, "along b": 17}, "hole_density_of_states_mass_mₑ": 6.1, "effective_density_of_valence_states_at_300_K_per_cm3": 3.8e+20, "valence_top_at": "zone-boundary point k = (0.5, 0.5, 0)", "distance_to_the_next_valence_band_eV": 0.0}, "ground_state": {"method": "r²SCAN+rVV10", "program": "dft", "energy_above_hull_meV_per_atom": 0, "magnetic_order": "none"}, "notes_on_the_results": {"on_the_method": {"known_error": "We have no test on bands as narrow as its electrons', whose masses depend strongly on the functional, and whose real carriers often hop as small polarons, while in our tests the holes' masses of nine semiconductors were 13% off HSE06's."}}, "run_times": {"this_property": ["r²SCAN+rVV10 single point with band energies, 7 runs (56 atoms, 12 k-points): from 14 s (bands at 2 k-points) to 7.2 min (bands at 320 k-points) on 16 vCPUs (AMD EPYC), summing to 23 min.", "BoltzTraP2, band interpolation and Boltzmann transport (56 atoms, 13 bands, 489 irreducible k-points): 12 s on 4 vCPUs (Intel Xeon).", "Together these used 6.0 vCPU-hours."]}}